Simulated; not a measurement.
{"material": "P-3m1 ZrTe₂(0001) on Pnnm NiSb₂(010)", "family": "joints between two conductors", "design": {"substrate": "NiSb2", "film": "ZrTe2", "fit": 1}, "method": "One abrupt interface between two stoichiometric slabs in vacuum, at 0 K, with the film strained to the substrate. Indices are on the axes of each space group's standard setting. Each crystal was relaxed beforehand in r²SCAN+rVV10 in VASP. The learned potential PET-MAD ranked its faces and endings, and with D3 chose the arrangement, and but for magnetic metals and some other magnets set the film's thinning and inner displacements and each slab's far face, which DFT holds as they are. r²SCAN+rVV10 in our DFT code (PAW, 480 eV, dipole correction) relaxed up to 6 Å on each side of the interface, and the same atoms of each slab alone, for up to three pairs of endings. The values are those of the pair with the highest work of separation less the cost of its two cuts, which is the potential's less what the bare slabs gain in DFT.", "check_against_measurements": {"summary": "The works were compared with published values for 30 pairs. The 6 pairs of solid elements, whose values rest on estimated surface energies, were 0.27 J/m² off (root mean square), but the 24 of a metal on a carbide, nitride or boride, mostly measured as liquid drops and then raised by 28% (the median by which the solid metals' calculated surface energies exceed their liquids' measured surface tensions), were 1.3 J/m² too high on average, and their differences hardly beat predicting none (1.15 against 1.26 J/m²). The work functions of 41 faces, nearly all of elements, were 0.31 eV off, and 0.11 eV too low on average. Works between other compounds, and the distance, are unchecked. About a fifth of the library was added after this comparison: most of its magnets, ordered alloys and semimetals, every crystal of over 24 atoms, and those with Pr, Nd or a noble gas.", "properties": {"work of separation": {"bar": "missed, with an error in a change of 1.18 J/m², against a bar of 0.45 and 1.44 for predicting no change", "least_change_taken_as_resolved": "1.45 J/m²"}, "contact potential": {"bar": "missed, with an error in a change of 0.41 eV, against a bar of 0.30 and 0.82 for predicting no change", "least_change_taken_as_resolved": "0.45 eV"}}}, "warnings": ["Nothing tests how far the two crystals would react in time, or whether this interface could be grown. Other faces, endings or oxygen contents can give very different values."], "caution": "Some of these results are doubtful; see the notes after them.", "substrate": {"formula": "NiSb2", "space_group": "Pnnm", "lattice_lengths_A": [5.172, 6.294, 3.848], "face": "(010)", "cells_in_the_ending": 1, "outer_planes_before_relaxing": "Sb, Ni at 0.9 Å, Sb at 1.8 Å", "on_the_relaxed_bare_face": "each element's outermost atom lies at a depth of 0.0 Å for Sb and 1.1 Å for Ni", "bare_work_function_eV": 4.68}, "film": {"formula": "ZrTe2", "space_group": "P-3m1", "lattice_lengths_A": [3.989, 3.989, 6.779], "face": "(0001)", "cells_in_the_ending": 1, "outer_planes_before_relaxing": "Te, Zr at 1.8 Å", "on_the_relaxed_bare_face": "each element's outermost atom lies at a depth of 0.0 Å for Te and 1.8 Å for Zr", "note": "The lattice lengths are the unstrained crystal's, and the bare levels the strained film's.", "bare_work_function_eV": 4.98}, "fit": "6 cells of ZrTe₂(0001) on 4 of NiSb₂(010), with [11-20] along [001], in 79.6 Å² and 84 atoms; the film is strained by −0.2% and −3.5% in the plane and +1.5% along its normal", "values": {"work_of_separation_J_per_m2": 0.39, "shortest_distance_across_A": 3.05, "contact_potential_eV": 0.3}, "standard_errors": {}, "definitions": {"work_of_separation_J_per_m2": "The energy to part the interface into two relaxed slabs, with the film still strained.", "shortest_distance_across_A": "The shortest distance between an atom of the substrate and one of the film.", "contact_potential_eV": "The film's work function less the substrate's, on the bare faces that join."}, "search": ["the learned potential PET-MAD, with D3's dispersion, relaxed 32 placings, and has a work of separation of 0.45 J/m² for this one", "NiSb₂ ends, before relaxing and in one cell of its face, in Sb, Ni at 0.9 Å, Sb at 1.8 Å", "ZrTe₂ ends, before relaxing and in one cell of its face, in Te, Zr at 1.8 Å"], "other_endings": [], "bonding": "shortest distance across 3.05 Å (Te–Sb, the film's atom first); contacts within 1.17 times their covalent radii and 0.7 Å of both atoms' shortest: Te–Sb 1.3 per nm² at 3.05 Å", "structure": {"cell_A": [[3.848, 0.0, 0.0], [0.0, 20.688, 0.0], [0.0, 0.0, 38.4]], "symbols": "Sb Ni Sb Sb Ni Sb Sb Ni Sb Sb Ni Sb Sb Ni Sb Sb Ni Sb Sb Ni Sb Sb Ni Sb Sb Ni Sb Sb Ni Sb Sb Ni Sb Sb Ni Sb Sb Ni Sb Sb Ni Sb Sb Ni Sb Sb Ni Sb Te Zr Te Te Zr Te Te Zr Te Te Zr Te Te Zr Te Te Zr Te Te Zr Te Te Zr Te Te Zr Te Te Zr Te Te Zr Te Te Zr Te", "substrate_atoms": 48, "positions_from_the_learned_potential_A": [[3.85, 3.72, 6.94], [1.92, 2.54, 8.05], [3.85, 0.97, 8.57], [1.92, 3.74, 10.17], [3.85, 0.01, 11.01], [1.92, 1.45, 11.89], [0.0, 4.05, 13.27], [1.93, 2.61, 14.13], [0.0, 1.18, 14.97], [1.93, 3.6, 16.56], [0.01, 20.65, 17.09], [1.93, 1.16, 18.16], [3.85, 8.89, 6.94], [1.92, 7.71, 8.05], [3.85, 6.14, 8.57], [1.92, 8.91, 10.17], [3.85, 5.18, 11.01], [1.92, 6.62, 11.89], [0.0, 9.21, 13.27], [1.93, 7.76, 14.14], [0.0, 6.34, 15.0], [1.92, 8.71, 16.57], [0.01, 5.12, 17.13], [1.93, 6.3, 18.24], [3.85, 14.06, 6.94], [1.92, 12.88, 8.05], [3.85, 11.31, 8.57], [1.92, 14.09, 10.17], [3.85, 10.35, 11.01], [1.92, 11.79, 11.89], [3.85, 14.37, 13.27], [1.92, 12.94, 14.16], [3.85, 11.49, 14.99], [1.91, 14.01, 16.53], [3.84, 10.26, 17.13], [1.92, 11.51, 18.08], [3.85, 19.23, 6.94], [1.92, 18.05, 8.05], [3.85, 16.48, 8.57], [1.92, 19.26, 10.17], [3.85, 15.52, 11.01], [1.92, 16.97, 11.89], [3.85, 19.55, 13.26], [1.93, 18.11, 14.13], [3.85, 16.67, 14.98], [1.93, 19.13, 16.52], [3.83, 15.5, 17.15], [1.91, 16.74, 18.16], [0.13, 3.37, 31.46], [2.05, 2.21, 29.66], [2.06, 4.48, 27.86], [0.12, 3.34, 24.68], [2.05, 2.15, 22.91], [2.04, 4.37, 21.01], [2.06, 6.82, 31.46], [0.13, 5.65, 29.66], [0.13, 7.93, 27.86], [2.04, 6.74, 24.61], [0.11, 5.57, 22.81], [0.11, 7.82, 20.92], [0.13, 10.26, 31.46], [2.05, 9.1, 29.66], [2.06, 11.38, 27.86], [0.12, 10.19, 24.53], [2.04, 8.93, 22.79], [2.04, 11.29, 21.07], [2.06, 13.71, 31.46], [0.13, 12.55, 29.66], [0.13, 14.82, 27.86], [2.05, 13.67, 24.61], [0.12, 12.55, 22.81], [0.13, 14.76, 20.92], [0.13, 17.16, 31.46], [2.05, 16.0, 29.66], [2.06, 18.27, 27.86], [0.13, 17.07, 24.58], [2.05, 15.92, 22.78], [2.06, 18.24, 20.99], [2.06, 20.61, 31.46], [0.13, 19.45, 29.66], [0.13, 1.03, 27.86], [2.05, 20.52, 24.64], [0.13, 19.37, 22.84], [0.12, 0.99, 21.1]], "relaxed_positions_A": [[3.85, 3.72, 6.94], [1.92, 2.54, 8.05], [3.85, 0.97, 8.57], [1.92, 3.74, 10.17], [3.85, 0.01, 11.01], [1.92, 1.45, 11.89], [0.0, 4.06, 13.26], [1.92, 2.61, 14.13], [0.0, 1.18, 15.01], [1.93, 3.57, 16.6], [0.01, 20.59, 17.1], [1.93, 1.06, 18.18], [3.85, 8.89, 6.94], [1.92, 7.71, 8.05], [3.85, 6.14, 8.57], [1.92, 8.91, 10.17], [3.85, 5.18, 11.01], [1.92, 6.62, 11.89], [-0.0, 9.2, 13.25], [1.92, 7.75, 14.12], [-0.0, 6.34, 15.04], [1.91, 8.68, 16.57], [0.01, 5.1, 17.17], [1.93, 6.25, 18.27], [3.85, 14.06, 6.94], [1.92, 12.88, 8.05], [3.85, 11.31, 8.57], [1.92, 14.09, 10.17], [3.85, 10.35, 11.01], [1.92, 11.79, 11.89], [3.85, 14.38, 13.26], [1.92, 12.93, 14.14], [3.85, 11.48, 15.01], [1.92, 13.97, 16.54], [3.84, 10.22, 17.13], [1.91, 11.43, 18.1], [3.85, 19.23, 6.94], [1.92, 18.05, 8.05], [3.85, 16.48, 8.57], [1.92, 19.26, 10.17], [3.85, 15.52, 11.01], [1.92, 16.97, 11.89], [3.85, 19.57, 13.26], [1.92, 18.11, 14.11], [3.85, 16.68, 15.0], [1.93, 19.07, 16.54], [3.84, 15.47, 17.13], [1.92, 16.66, 18.19], [0.12, 3.37, 31.48], [2.04, 2.21, 29.68], [2.05, 4.48, 27.88], [0.12, 3.35, 24.76], [2.04, 2.17, 23.0], [2.04, 4.39, 21.12], [2.05, 6.82, 31.48], [0.12, 5.66, 29.68], [0.12, 7.93, 27.88], [2.04, 6.76, 24.7], [0.12, 5.61, 22.89], [0.11, 7.85, 21.02], [0.12, 10.27, 31.48], [2.04, 9.1, 29.68], [2.05, 11.38, 27.88], [0.12, 10.18, 24.65], [2.04, 9.0, 22.87], [2.04, 11.33, 21.15], [2.05, 13.72, 31.48], [0.12, 12.55, 29.68], [0.12, 14.83, 27.88], [2.04, 13.67, 24.71], [0.12, 12.52, 22.94], [0.12, 14.75, 21.06], [0.12, 17.16, 31.48], [2.04, 16.0, 29.68], [2.05, 18.27, 27.88], [0.12, 17.09, 24.67], [2.05, 15.93, 22.87], [2.05, 18.25, 21.08], [2.05, 20.61, 31.48], [0.12, 19.45, 29.68], [0.12, 1.03, 27.88], [2.05, 20.53, 24.72], [0.13, 19.4, 22.92], [0.12, 1.02, 21.19]], "largest_force_eV_per_A": 0.02}, "notes_on_the_results": {"warnings": ["ZrTe₂ has few states at its Fermi level, which its faces, strain or doping can therefore move, and it's calculated without spin–orbit coupling."]}, "run_times": ["structure search with the learned potential PET-MAD and D3 (84 atoms): 93 s on 16 vCPUs (AMD EPYC).", "r²SCAN+rVV10 relaxation of a slab in our DFT code, 3 runs (36 to 84 atoms): 32 to 284 s each on 16 vCPUs (Intel Xeon).", "r²SCAN+rVV10 single point of a slab in our DFT code (84 atoms): 699 s on 60 vCPUs (Intel Xeon).", "r²SCAN+rVV10 single point of a slab in our DFT code, 2 runs (36 to 48 atoms): 121 to 211 s each on 16 vCPUs (Intel Xeon)."]}